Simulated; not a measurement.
{"material": "Si₀.₈₇₅Sn₀.₁₂₅/Si₀.₂₈₁₂₅Ge₀.₆₅₆₂₅Sn₀.₀₆₂₅ on Si₀.₂₅Ge₀.₇₅(001)", "family": "junctions of silicon, germanium and tin", "design": {"substrate": "Si0.25Ge0.75", "face": "001", "first": "Si0.875Sn0.125", "second": "Si0.28125Ge0.65625Sn0.0625"}, "junction": "Si₀.₈₇₅Sn₀.₁₂₅/Si₀.₂₈₁₂₅Ge₀.₆₅₆₂₅Sn₀.₀₆₂₅ on Si₀.₂₅Ge₀.₇₅(001)", "substrate": "Si0.25Ge0.75", "face": "001", "method": "VASP. Each layer is strained to the substrate's lattice and relaxed in r²SCAN+rVV10. Its band edges are HSE06's, plus the shift that spin–orbit coupling gives the valence edge in r²SCAN. A superlattice of the two, relaxed in r²SCAN, lines them up. An alloy's conduction edge is the centre of its lowest unfolded valley. Its valence edge comes from the centre of its cell's three top levels, split again by the standard three-band formula, with its parents' calculated splitting under this strain and the cell's own strength of spin–orbit coupling.", "check_against_measurements": {"summary": "Against 19 measured junctions on (001), the barrier for holes missed by 0.10 eV on average, which passed narrowly. Most were measured by only one laboratory each, 17 have pure silicon as one side, and only three differ in tin, by up to 10%. The four barriers for electrons all join silicon to alloys with at most 35% germanium, so those in germanium-rich or tin alloys are unchecked, as are junctions of germanium with its tin alloys, the (110) face and the gaps.", "properties": {"barrier for holes": {"bar": "met", "least_change_taken_as_resolved": "0.2 eV"}, "barrier for electrons": {"bar": "missed, with only four measured junctions against the six needed, though those were 0.05 eV off on average", "least_change_taken_as_resolved": "0.2 eV"}}}, "limits": "The atoms are at rest and the interfaces abrupt. Each layer is taken as coherent and uniform, whether or not it could be grown so. This method's gaps are mostly too small, by up to about 0.3 eV in cubic III–V compounds, 0.5 in cubic II–VI ones and 0.9 in ZnO, so it can close a narrow gap that is really open. Against the centre of the top levels in cells of 256 atoms, in r²SCAN without spin–orbit coupling, an alloy's valence edge was mostly within 0.04 eV, but up to 0.12 too low in alloys of very unlike anions, whose highest, partly localised level lay up to 0.18 above it. The small cell also mixes the valleys, so the conduction edge can lie 0.3 eV above the cell's lowest level, and is then uncertain by about 0.1.", "definition": "A barrier is the step in energy that a carrier meets in passing from the first layer into the second, as the mean of the superlattice's two interfaces. For electrons it is the second layer's conduction edge less the first's, and for holes the first layer's valence edge less the second's.", "barriers_eV": {"HSE06": {"electrons": 0.393, "holes": -0.314}, "HSE06 with spin–orbit coupling": {"electrons": 0.393, "holes": -0.353}}, "alignment_as_calculated": "of type II, with electrons in the first layer and holes in the second, whose edges lie 0.41 eV apart", "first_layer": {"material": "Si0.875Sn0.125", "cell": "one special quasirandom structure of 32 atoms", "unstrained_a_by_Vegards_law_A": 5.569, "mean_strain_in_plane_percent": 0.48, "strain_along_growth_axis_percent": -0.49, "mean_tensile_stress_in_plane_GPa": 0.9, "mean_bond_lengths_A": {"Si–Si": 2.378, "Si–Sn": 2.54, "Sn–Sn": 2.696}, "band_gap_eV": {"HSE06": 0.817, "HSE06 with spin–orbit coupling": 0.768}, "HSE06_valleys_above_conduction_edge_eV": {"Δ": [0.15, 0.15, 0.0], "X": [0.2, 0.24, 0.06], "L": [0.84, 0.82, 0.84, 0.83], "Γ": [1.83]}, "splitting_of_top_two_valence_bands_from_its_parents_under_this_strain_eV": 0.044, "small_cells_own_highest_level_above_the_valence_edge_eV": 0.029, "structure_before_relaxing": {"cell_A": [[7.914, 0.0, 0.0], [0.0, 7.914, 0.0], [0.0, 0.0, 11.087]], "symbols": ["Si", "Si", "Si", "Si", "Si", "Si", "Si", "Si", "Si", "Si", "Si", "Si", "Si", "Si", "Si", "Si", "Si", "Si", "Si", "Sn", "Si", "Sn", "Si", "Sn", "Si", "Si", "Si", "Si", "Si", "Si", "Sn", "Si"], "positions_A": [[0.0, 0.0, 0.693], [1.978, 0.0, 2.079], [1.978, 1.978, 3.465], [0.0, 1.978, 4.851], [0.0, 0.0, 6.237], [1.978, 0.0, 7.623], [1.978, 1.978, 9.009], [0.0, 1.978, 10.395], [0.0, 3.957, 0.693], [1.978, 3.957, 2.079], [1.978, 5.935, 3.465], [0.0, 5.935, 4.851], [0.0, 3.957, 6.237], [1.978, 3.957, 7.623], [1.978, 5.935, 9.009], [0.0, 5.935, 10.395], [3.957, 0.0, 0.693], [5.935, 0.0, 2.079], [5.935, 1.978, 3.465], [3.957, 1.978, 4.851], [3.957, 0.0, 6.237], [5.935, 0.0, 7.623], [5.935, 1.978, 9.009], [3.957, 1.978, 10.395], [3.957, 3.957, 0.693], [5.935, 3.957, 2.079], [5.935, 5.935, 3.465], [3.957, 5.935, 4.851], [3.957, 3.957, 6.237], [5.935, 3.957, 7.623], [5.935, 5.935, 9.009], [3.957, 5.935, 10.395]]}, "structure_after_relaxing": {"cell_A": [[7.914, 0.0, 0.0], [0.0, 7.914, 0.0], [0.0, 0.0, 11.083]], "symbols": ["Si", "Si", "Si", "Si", "Si", "Si", "Si", "Si", "Si", "Si", "Si", "Si", "Si", "Si", "Si", "Si", "Si", "Si", "Si", "Sn", "Si", "Sn", "Si", "Sn", "Si", "Si", "Si", "Si", "Si", "Si", "Sn", "Si"], "positions_A": [[0.022, 0.002, 0.693], [1.942, -0.017, 2.106], [1.864, 1.993, 3.343], [0.04, 1.993, 4.788], [0.132, -0.009, 6.078], [1.927, -0.04, 7.615], [1.868, 1.977, 8.901], [0.03, 2.006, 10.402], [0.042, 3.968, 0.717], [1.943, 3.97, 2.105], [1.957, 5.911, 3.463], [0.021, 5.916, 4.814], [0.026, 3.964, 6.176], [1.944, 3.99, 7.622], [1.948, 5.931, 9.04], [0.132, 5.928, 10.516], [3.937, -0.086, 0.82], [5.974, -0.038, 2.079], [6.052, 1.975, 3.369], [3.924, 1.989, 4.799], [3.81, -0.115, 6.211], [5.968, 0.067, 7.519], [6.062, 2.105, 8.992], [3.943, 1.998, 10.405], [3.922, 4.049, 0.844], [5.975, 3.992, 2.082], [5.958, 5.934, 3.491], [3.934, 5.906, 4.829], [3.942, 4.047, 6.307], [5.979, 3.905, 7.522], [5.939, 5.834, 9.15], [3.809, 5.924, 10.531]]}}, "second_layer": {"material": "Si0.28125Ge0.65625Sn0.0625", "cell": "one special quasirandom structure of 32 atoms", "unstrained_a_by_Vegards_law_A": 5.644, "mean_strain_in_plane_percent": -0.85, "strain_along_growth_axis_percent": 0.5, "mean_tensile_stress_in_plane_GPa": -1.2, "mean_bond_lengths_A": {"Ge–Ge": 2.44, "Ge–Sn": 2.568, "Si–Ge": 2.404, "Si–Si": 2.366, "Si–Sn": 2.531}, "band_gap_eV": {"HSE06": 0.897, "HSE06 with spin–orbit coupling": 0.808}, "HSE06_valleys_above_conduction_edge_eV": {"Δ": [0.0, 0.0, 0.07], "X": [0.11, 0.09, 0.14], "L": [0.15, 0.12, 0.14, 0.15], "Γ": [0.67]}, "splitting_of_top_two_valence_bands_from_its_parents_under_this_strain_eV": 0.07, "small_cells_own_highest_level_above_the_valence_edge_eV": 0.017, "structure_before_relaxing": {"cell_A": [[7.914, 0.0, 0.0], [0.0, 7.914, 0.0], [0.0, 0.0, 11.379]], "symbols": ["Si", "Ge", "Ge", "Ge", "Sn", "Ge", "Ge", "Si", "Si", "Ge", "Si", "Ge", "Si", "Ge", "Si", "Ge", "Ge", "Sn", "Ge", "Ge", "Ge", "Si", "Ge", "Ge", "Ge", "Ge", "Ge", "Ge", "Ge", "Ge", "Si", "Si"], "positions_A": [[0.0, 0.0, 0.711], [1.978, 0.0, 2.134], [1.978, 1.978, 3.556], [0.0, 1.978, 4.978], [0.0, 0.0, 6.401], [1.978, 0.0, 7.823], [1.978, 1.978, 9.245], [0.0, 1.978, 10.668], [0.0, 3.957, 0.711], [1.978, 3.957, 2.134], [1.978, 5.935, 3.556], [0.0, 5.935, 4.978], [0.0, 3.957, 6.401], [1.978, 3.957, 7.823], [1.978, 5.935, 9.245], [0.0, 5.935, 10.668], [3.957, 0.0, 0.711], [5.935, 0.0, 2.134], [5.935, 1.978, 3.556], [3.957, 1.978, 4.978], [3.957, 0.0, 6.401], [5.935, 0.0, 7.823], [5.935, 1.978, 9.245], [3.957, 1.978, 10.668], [3.957, 3.957, 0.711], [5.935, 3.957, 2.134], [5.935, 5.935, 3.556], [3.957, 5.935, 4.978], [3.957, 3.957, 6.401], [5.935, 3.957, 7.823], [5.935, 5.935, 9.245], [3.957, 5.935, 10.668]]}, "structure_after_relaxing": {"cell_A": [[7.914, 0.0, 0.0], [0.0, 7.914, 0.0], [0.0, 0.0, 11.345]], "symbols": ["Si", "Ge", "Ge", "Ge", "Sn", "Ge", "Ge", "Si", "Si", "Ge", "Si", "Ge", "Si", "Ge", "Si", "Ge", "Ge", "Sn", "Ge", "Ge", "Ge", "Si", "Ge", "Ge", "Ge", "Ge", "Ge", "Ge", "Ge", "Ge", "Si", "Si"], "positions_A": [[0.092, 0.014, 0.603], [1.947, -0.031, 2.105], [1.987, 1.995, 3.512], [0.017, 2.102, 4.952], [-0.021, -0.017, 6.413], [2.058, -0.028, 7.918], [1.954, 2.016, 9.244], [0.017, 1.989, 10.656], [0.003, 3.943, 0.677], [1.968, 3.987, 2.084], [1.978, 5.918, 3.509], [0.045, 5.814, 4.912], [0.02, 3.977, 6.406], [1.945, 3.988, 7.815], [2.007, 5.9, 9.246], [0.012, 5.923, 10.607], [3.868, -0.042, 0.602], [5.963, 0.001, 2.095], [5.925, 2.085, 3.592], [3.942, 1.992, 5.0], [3.978, -0.009, 6.427], [5.853, -0.032, 7.913], [5.958, 1.97, 9.247], [3.941, 2.008, 10.63], [3.958, 3.993, 0.679], [5.949, 3.963, 2.071], [5.934, 5.835, 3.589], [3.917, 5.922, 4.961], [3.934, 3.967, 6.419], [5.964, 3.988, 7.808], [5.906, 5.939, 9.245], [3.946, 5.899, 10.58]]}}, "superlattice_before_relaxing": {"cell_A": [[7.914, 0.0, 0.0], [0.0, 7.914, 0.0], [0.0, 0.0, 33.642]], "symbols": ["Si", "Si", "Si", "Si", "Si", "Si", "Si", "Si", "Si", "Si", "Si", "Si", "Si", "Si", "Si", "Si", "Si", "Si", "Si", "Sn", "Si", "Sn", "Si", "Sn", "Si", "Si", "Si", "Si", "Si", "Si", "Sn", "Si", "Si", "Si", "Si", "Si", "Si", "Si", "Si", "Si", "Si", "Si", "Si", "Sn", "Si", "Si", "Si", "Si", "Si", "Ge", "Ge", "Ge", "Sn", "Ge", "Ge", "Si", "Si", "Ge", "Si", "Ge", "Si", "Ge", "Si", "Ge", "Ge", "Sn", "Ge", "Ge", "Ge", "Si", "Ge", "Ge", "Ge", "Ge", "Ge", "Ge", "Ge", "Ge", "Si", "Si", "Si", "Ge", "Ge", "Ge", "Si", "Ge", "Si", "Ge", "Ge", "Sn", "Ge", "Ge", "Ge", "Ge", "Ge", "Ge"], "positions_A": [[0.022, 0.002, 0.693], [1.942, 7.897, 2.106], [1.864, 1.993, 3.343], [0.04, 1.993, 4.788], [0.132, 7.905, 6.078], [1.927, 7.874, 7.615], [1.868, 1.977, 8.901], [0.03, 2.006, 10.402], [0.042, 3.968, 0.717], [1.943, 3.97, 2.105], [1.957, 5.911, 3.463], [0.021, 5.916, 4.814], [0.026, 3.964, 6.176], [1.944, 3.99, 7.622], [1.948, 5.931, 9.04], [0.132, 5.928, 10.516], [3.937, 7.828, 0.82], [5.974, 7.876, 2.079], [6.052, 1.975, 3.369], [3.924, 1.989, 4.799], [3.81, 7.799, 6.211], [5.968, 0.067, 7.519], [6.062, 2.105, 8.992], [3.943, 1.998, 10.405], [3.922, 4.049, 0.844], [5.975, 3.992, 2.082], [5.958, 5.934, 3.491], [3.934, 5.906, 4.829], [3.942, 4.047, 6.307], [5.979, 3.905, 7.522], [5.939, 5.834, 9.15], [3.809, 5.924, 10.531], [0.022, 0.002, 11.776], [1.942, 7.897, 13.189], [1.864, 1.993, 14.426], [0.04, 1.993, 15.871], [0.042, 3.968, 11.8], [1.943, 3.97, 13.188], [1.957, 5.911, 14.547], [0.021, 5.916, 15.897], [3.937, 7.828, 11.903], [5.974, 7.876, 13.162], [6.052, 1.975, 14.452], [3.924, 1.989, 15.882], [3.922, 4.049, 11.927], [5.975, 3.992, 13.166], [5.958, 5.934, 14.574], [3.934, 5.906, 15.912], [0.092, 0.014, 17.227], [1.947, 7.883, 18.73], [1.987, 1.995, 20.137], [0.017, 2.102, 21.577], [7.893, 7.897, 23.038], [2.058, 7.886, 24.543], [1.954, 2.016, 25.869], [0.017, 1.989, 27.281], [0.003, 3.943, 17.302], [1.968, 3.987, 18.709], [1.978, 5.918, 20.134], [0.045, 5.814, 21.537], [0.02, 3.977, 23.031], [1.945, 3.988, 24.439], [2.007, 5.9, 25.871], [0.012, 5.923, 27.232], [3.868, 7.872, 17.227], [5.963, 0.001, 18.72], [5.925, 2.085, 20.217], [3.942, 1.992, 21.624], [3.978, 7.904, 23.051], [5.853, 7.882, 24.538], [5.958, 1.97, 25.872], [3.941, 2.008, 27.255], [3.958, 3.993, 17.304], [5.949, 3.963, 18.696], [5.934, 5.835, 20.214], [3.917, 5.922, 21.585], [3.934, 3.967, 23.043], [5.964, 3.988, 24.432], [5.906, 5.939, 25.869], [3.946, 5.899, 27.205], [0.092, 0.014, 28.572], [1.947, 7.883, 30.075], [1.987, 1.995, 31.482], [0.017, 2.102, 32.922], [0.003, 3.943, 28.647], [1.968, 3.987, 30.054], [1.978, 5.918, 31.479], [0.045, 5.814, 32.882], [3.868, 7.872, 28.572], [5.963, 0.001, 30.065], [5.925, 2.085, 31.562], [3.942, 1.992, 32.969], [3.958, 3.993, 28.649], [5.949, 3.963, 30.041], [5.934, 5.835, 31.558], [3.917, 5.922, 32.93]]}, "superlattice_after_relaxing": {"cell_A": [[7.914, 0.0, 0.0], [0.0, 7.914, 0.0], [0.0, 0.0, 33.642]], "symbols": ["Si", "Si", "Si", "Si", "Si", "Si", "Si", "Si", "Si", "Si", "Si", "Si", "Si", "Si", "Si", "Si", "Si", "Si", "Si", "Sn", "Si", "Sn", "Si", "Sn", "Si", "Si", "Si", "Si", "Si", "Si", "Sn", "Si", "Si", "Si", "Si", "Si", "Si", "Si", "Si", "Si", "Si", "Si", "Si", "Sn", "Si", "Si", "Si", "Si", "Si", "Ge", "Ge", "Ge", "Sn", "Ge", "Ge", "Si", "Si", "Ge", "Si", "Ge", "Si", "Ge", "Si", "Ge", "Ge", "Sn", "Ge", "Ge", "Ge", "Si", "Ge", "Ge", "Ge", "Ge", "Ge", "Ge", "Ge", "Ge", "Si", "Si", "Si", "Ge", "Ge", "Ge", "Si", "Ge", "Si", "Ge", "Ge", "Sn", "Ge", "Ge", "Ge", "Ge", "Ge", "Ge"], "positions_A": [[0.003, -0.044, 0.712], [1.966, 7.877, 2.048], [1.864, 1.992, 3.273], [0.054, 1.991, 4.747], [0.139, 7.897, 6.031], [1.928, 7.872, 7.581], [1.869, 1.979, 8.864], [0.033, 2.011, 10.362], [0.013, 3.991, 0.72], [1.964, 3.981, 2.033], [1.991, 5.904, 3.418], [0.026, 5.912, 4.749], [0.033, 3.967, 6.131], [1.945, 3.992, 7.588], [1.953, 5.931, 9.009], [0.138, 5.928, 10.483], [3.957, 7.902, 0.729], [5.952, 7.883, 2.061], [6.054, 1.971, 3.354], [3.912, 1.989, 4.758], [3.808, 7.804, 6.181], [5.973, 0.069, 7.48], [6.064, 2.108, 8.957], [3.943, 2.002, 10.376], [3.945, 3.96, 0.746], [5.954, 3.975, 2.062], [5.928, 5.929, 3.455], [3.935, 5.903, 4.815], [3.941, 4.04, 6.278], [5.983, 3.905, 7.484], [5.939, 5.835, 9.119], [3.808, 5.925, 10.511], [0.027, 0.01, 11.731], [1.929, 7.913, 13.163], [1.857, 1.989, 14.442], [0.013, 1.998, 15.882], [0.051, 3.966, 11.767], [1.935, 3.967, 13.184], [1.937, 5.93, 14.52], [0.016, 5.93, 15.912], [3.934, 7.833, 11.882], [5.989, 7.883, 13.119], [6.067, 1.978, 14.408], [3.959, 1.976, 15.847], [3.917, 4.05, 11.912], [5.987, 3.997, 13.129], [5.981, 5.944, 14.53], [3.945, 5.934, 15.816], [0.083, 0.008, 17.194], [1.916, 7.87, 18.743], [1.986, 2.0, 20.134], [0.014, 2.109, 21.585], [7.891, 7.91, 23.073], [2.061, 7.888, 24.58], [1.957, 2.019, 25.91], [0.016, 1.988, 27.319], [0.005, 3.966, 17.273], [1.959, 4.006, 18.71], [1.954, 5.917, 20.164], [0.048, 5.81, 21.593], [0.02, 3.966, 23.066], [1.948, 3.982, 24.469], [2.008, 5.893, 25.905], [0.01, 5.918, 27.268], [3.869, 7.781, 17.303], [5.988, -0.011, 18.744], [5.923, 2.099, 20.211], [3.941, 1.993, 21.631], [3.977, 7.905, 23.073], [5.846, 7.883, 24.574], [5.952, 1.972, 25.912], [3.939, 2.018, 27.304], [3.959, 4.084, 17.316], [5.96, 3.992, 18.695], [5.958, 5.835, 20.252], [3.916, 5.923, 21.597], [3.932, 3.966, 23.06], [5.961, 3.983, 24.461], [5.901, 5.933, 25.903], [3.944, 5.884, 27.25], [0.092, 0.011, 28.609], [1.954, 7.878, 30.107], [1.97, 1.971, 31.541], [0.015, 1.982, 33.028], [-0.0, 3.94, 28.691], [1.943, 3.982, 30.126], [1.967, 5.931, 31.532], [0.035, 5.923, 32.955], [3.862, 7.869, 28.594], [5.951, -0.0, 30.085], [5.94, 2.053, 31.624], [3.94, 1.988, 33.01], [3.959, 3.99, 28.731], [5.971, 3.956, 30.121], [5.938, 5.857, 31.605], [3.916, 5.916, 32.975]]}, "run_times": ["r²SCAN+rVV10 relaxation of a strained layer in VASP, 2 runs (32 atoms): 1,511 to 2,084 s each on 16 vCPUs (AMD EPYC, Intel Xeon).", "r²SCAN and HSE06 levels of a strained layer in VASP, 2 runs (32 atoms): 1,026 to 2,904 s each on 16 vCPUs (AMD EPYC, Intel Xeon).", "r²SCAN levels of a strained layer, without and with spin–orbit coupling, in VASP, 2 runs (32 atoms): 593 to 618 s each on 16 vCPUs (AMD EPYC).", "r²SCAN relaxation of the superlattice in VASP (96 atoms): 2,262 s on 60 vCPUs (AMD EPYC)."]}